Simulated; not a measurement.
{"formula": "LiFe2P3O10", "space_group": "P2_1/m", "property": "band gap", "method": {"name": "HSE06, without phonons or spin–orbit coupling", "program": "dft", "known_error": "In our tests on 44 magnetic insulators of 3d metals, HSE06 missed the measured gap, mostly an edge of absorption, by 0.7 eV on average, and was usually too wide."}, "notes": ["Excitations within a partly filled d shell can absorb light far below this gap.", "Coordinates of k are in the reciprocal axes of the conventional cell.", "The remaining notes are on the crystal's structure and ground state.", "r²SCAN+U can choose the wrong magnetic order, or give one to a crystal that really has none."], "values": {"band_gap_eV": 4.02, "gap_type": "indirect", "valence_top_at": "zone-boundary point k = (0.5, 0.5, 0)", "conduction_bottom_at": "Γ", "least_direct_gap_eV": 4.07, "least_direct_gap_at": "Γ", "sizes_of_the_largest_moments_within_atomic_spheres_μB": {"Fe": 3.49}}, "structure": {"cell": {"a": 4.596, "b": 8.591, "c": 9.061, "beta": 96.72}, "sites": [["Li", "2a", 0, 0, 0], ["Fe", "4f", 0.0438, 0.0661, 0.3324], ["P", "2e", 0.3323, 0.25, 0.824], ["P", "2e", 0.4627, 0.25, 0.1403], ["P", "2e", 0.6059, 0.25, 0.5345], ["O", "2e", 0.3056, 0.25, 0.4458], ["O", "2e", 0.5578, 0.25, 0.9726], ["O", "2e", 0.5619, 0.25, 0.7081], ["O", "2e", 0.7572, 0.25, 0.235], ["O", "4f", 0.1607, 0.1016, 0.8184], ["O", "4f", 0.2213, 0.6016, 0.4859], ["O", "4f", 0.2831, 0.103, 0.1534]], "relaxed_in": "r²SCAN+U (U = 2.5 eV on Fe)", "starting_structure": "a calculated one from the Materials Project"}, "ground_state": {"method": "r²SCAN+U", "program": "dft", "energy_above_hull_meV_per_atom": 0, "band_gap_eV": 3.29, "magnetic_order": "antiferromagnetic"}, "run_times": {"this_property": ["HSE06 single point with band energies (32 atoms, 16 k-points, bands at 4 k-points, spin-polarised): 1.9 min on 16 vCPUs (Intel Xeon)."]}}